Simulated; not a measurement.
{"formula": "La3O3Cl", "space_group": "R-3", "property": "effective masses", "method": {"name": "r²SCAN without spin–orbit coupling or phonons, as the bare bands' conductivity masses, averaged over each edge's carriers at 300 K", "program": "The DFT code and BoltzTraP2 26.3.1", "known_error": "We have no test on magnets or on bands as narrow as its holes', whose masses depend strongly on the functional, and whose real carriers often hop as small polarons."}, "notes": ["A carrier's mass is the harmonic mean over directions.", "The distance to the next band is the least at one k-point, among the states within 0.1 eV of the edge.", "The masses are averaged over magnetic domains.", "The moments are held in their order, which a real crystal may have lost at 300 K. Another order, even of nearly the same energy, can halve or double a heavy mass.", "The remaining notes are on the crystal's structure and ground state.", "r²SCAN can choose the wrong magnetic order, or give one to a crystal that really has none."], "caution": "Some of these results are doubtful; see the notes after them.", "structure": {"cell": {"a": 7.064, "c": 21.137}, "sites": [["La", "18f", 0.0059, 0.322, 0.401], ["O", "18f", 0.0081, 0.3211, 0.9538], ["Cl", "6c", 0, 0, 0.167]], "relaxed_in": "r²SCAN", "starting_structure": "a calculated one from the Alexandria database"}, "values": {"electron_mass_mₑ": 2.8, "electron_masses_by_direction_mₑ": {"in the ab plane": 2.0, "along c": 15}, "electron_density_of_states_mass_mₑ": 3.7, "effective_density_of_conduction_states_at_300_K_per_cm3": 1.8e+20, "distance_to_the_next_conduction_band_of_its_spin_eV": 0.03, "hole_mass_mₑ": 3.3, "hole_masses_by_direction_mₑ": {"in the ab plane": 2.6, "along c": 7.8}, "hole_density_of_states_mass_mₑ": 4.4, "effective_density_of_valence_states_at_300_K_per_cm3": 2.4e+20, "distance_to_the_next_valence_band_of_its_spin_eV": 0.07}, "ground_state": {"method": "r²SCAN", "program": "dft", "energy_above_hull_meV_per_atom": 37, "magnetic_order": "antiferromagnetic"}, "notes_on_the_results": {"notes": ["The gap of these bands, 0.55 eV, is well under HSE06's, 0.96, so their edges may be other states than the real ones, or have other shapes.", "The magnetic cell is twice as large as the crystal's primitive cell. That folds the bands, so the next band can be the same one, brought from another wavevector.", "The remaining notes are on the crystal's structure and ground state.", "Where a spin is spread over several atoms, as here, the gap in r²SCAN was typically about half of HSE06's in our tests."]}, "run_times": {"this_property": ["r²SCAN single point with band energies, 6 runs (28 atoms, 100 k-points, spin-polarised): from 99 s (bands at 2 k-points) to 4.3 min (bands at 320 k-points) on 16 vCPUs, summing to 16 min.", "BoltzTraP2, band interpolation and Boltzmann transport (28 atoms, 18 bands, 556 irreducible k-points): 12 s on 4 vCPUs (AMD EPYC).", "Together these used 4.4 vCPU-hours."]}}